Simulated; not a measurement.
{"formula": "PtTeBr2", "space_group": "P-1", "property": "band gap under pressure", "method": {"name": "r²SCAN+rVV10, from cells of slightly less and more volume with the shape and atoms relaxed, at 0 K", "program": "dft", "known_error": "In our tests of r²SCAN on nine mostly stiff crystals without moments, the gap's dE/d ln V was on average 1.0 eV from the measured one and its dE/dP 7 meV per GPa, though a soft crystal's error per GPa can be many times that."}, "notes": ["Its molecules, chains or layers are only weakly bound to one another, so the modulus, and any slope per GPa, is rough.", "The slopes leave out spin–orbit coupling, which can change them."], "caution": "The crystal's structure or ground state is in some doubt; see the notes after the results.", "values": {"gap_slope_with_pressure_meV_per_GPa": -276, "gap_slope_with_log_volume_eV": 5.69, "least_direct_gap_slope_with_log_volume_eV": 1.87, "hydrostatic_bulk_modulus_GPa": 20.6}, "structure": {"cell": {"a": 4.01, "b": 6.893, "c": 8.192, "alpha": 72.47, "beta": 84.85, "gamma": 84.32}, "sites": [["Pt", "2i", 0.2262, 0.2445, 0.4967], ["Te", "2i", 0.3099, 0.9891, 0.3215], ["Br", "2i", 0.1777, 0.4796, 0.6891], ["Br", "2i", 0.3057, 0.7855, 0.9368]], "relaxed_in": "r²SCAN+rVV10", "starting_structure": "a calculated one from the Open Quantum Materials Database"}, "ground_state": {"method": "r²SCAN+rVV10", "program": "dft", "energy_above_hull_meV_per_atom": 3, "band_gap_eV": 0.83, "band_gap_with_spin_orbit_eV": 0.78, "magnetic_order": "none"}, "notes_on_the_results": {"notes": ["With 2% less and more volume (steps of 0.02 in ln V), and the shape and atoms relaxed, the pressure changes by +0.44 and −0.39 GPa, which is a bulk modulus of 20.6 GPa. Each 1% of volume changes a by 0.43%, b by 0.20% and c by 0.42%, and the angles too.", "The r²SCAN+rVV10 gap changes by −117 meV when squeezed and by +111 meV when stretched, so dE/d ln V is 5.69 eV and dE/dP is −275.9 meV per GPa.", "The least direct gap changes by −34 meV when squeezed and by +41 meV when stretched, so its dE/d ln V is 1.87 eV and its dE/dP is −90.9 meV per GPa.", "The remaining notes are on the crystal's structure and ground state.", "In our tests on compounds of Rh, Ir, Pd, Pt or Au with oxygen or a halogen, so narrow a gap in r²SCAN+rVV10 was typically 45 to 65% narrower than HSE06's, which may itself be too wide."]}, "run_times": {"this_property": ["r²SCAN+rVV10 relaxation in a fixed cell, 11 runs (8 atoms, 192 k-points): from 9 s (1 step) to 39 s (6 steps) on 16 vCPUs, summing to 4.0 min.", "r²SCAN+rVV10 single point with band energies, 3 runs (8 atoms, 112 k-points, bands at 80 k-points): 9 to 13 s each on 16 vCPUs (Intel Xeon), summing to 31 s.", "Together these used 73 vCPU-minutes."]}}